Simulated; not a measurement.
{"film": "amorphous Ga₂O₃", "defect": "an oxygen vacancy", "method": "Plane-wave PAW DFT in VASP 6.6.1, with the potentials In_d, Ga_d_GW, Zn, O and H, at 450 eV, in a periodic amorphous cell of about 72 metal atoms, made self-consistent at the one k-point (¼, ¼, ¼). Each run begins with a rough one in PBEsol, which in a charged cell gives a BRMIX warning, as it starts from neutral atoms. Every run is a single point at a structure that r²SCAN relaxed in our DFT code, in a cell that a learned potential had quenched. A defect's structure is a minimum from a search about one site. It needn't be the lowest there, nor its charge the stable one. The cell has one defect for about 100 O, and a uniform background cancels any charge. Its O are matched to the perfect film's by the least movement, which also names any vacant site, and a distance from the defect is from the nearest of that site and its H. r²SCAN and LAK are meta-GGAs, and HSE06 is a screened hybrid. A shift is a core electron's binding energy, as XPS sees it, less its element's mean in the perfect cell. An initial-state shift has no hole, and is that of the depth of r²SCAN's 1s level, for the metals too. A shift with the hole comes from the cost in total energy of taking an electron from one atom's O 1s, In 3d, Ga 2p or Zn 2p shell and out of the cell, while the valence electrons relax, without spin, and the atoms and the other core electrons are held. That cost less the 1s level's depth is set against its mean over eight O, or two atoms of that metal, drawn at random from the perfect cell, and the difference is added to the initial-state shift. A defect's cell is aligned with the perfect one on the levels of the half of the atoms that lie furthest from the defect. The atoms described are any hydroxyl's O, the nearest metal to any H on metal and, where electrons are trapped, the nearby metal or pair of metals whose spheres gain most s electrons in r²SCAN. Beside an H, those must also match the metals that hold the electrons in our DFT code. If that leaves no O or no metal, the most changed one is added, which is that within 4 Å whose 1s level the defect moves most, up or down. In, Ga and Zn count as bonded to O within 2.65, 2.35 and 2.5 Å, and to H within 2.45, 2.2 and 2.25, and H to O within 1.3.", "film's_making": "The film is modelled by 8 cubic, periodic and stoichiometric cells of 180 atoms, with no surface and no hydrogen of their own. A learned potential cooled each from a melt, at 10 K/ps from 1,900 to 700 K, at no pressure. r²SCAN relaxed the cells to zero pressure, though a cube keeps a shear stress of about 1 GPa, and aged them: it put a vacancy (neutral, and +2) or a proton at each O, or a hydride beside each metal atom, relaxed, undid that and relaxed again, and kept any form that was over 0.04 eV lower with no O–O or metal–metal bond. A wider search can still find lower ones. A sputtered or ALD film isn't made so, and its structure may differ.", "known_errors": "An initial-state shift can have the wrong sign beside a defect: in our first 450 or so defects, r²SCAN's hole added 0.4 to 1.0 eV at a hydroxyl, and took 0.3 to 1.0 eV from a metal with trapped electrons, 0.2 ± 0.1 from a hydride's metal and 0.1 ± 0.2 from an O beside a vacancy. Beside a charged defect that was alone, with no free carriers, the shifts would be roughly 0.2 eV higher for each positive charge and lower for each negative one, which can be 100% of them, and that isn't added. The few drawn atoms leave the zero of the shifts with a hole unsure by about 0.04 eV, or 8% of a shift of 0.5 eV. In five defects' cells, a cutoff of 600 eV or four k-points moved r²SCAN's shifts by at most 0.01 eV, or 2% of their mean size. Between gases, such shifts were within about 5% of those of PySCF with all electrons, though each metal had only two or three gases. No larger cell was tried, and no second code has repeated a film.", "lab_check": "Against hydroxyls' measured O 1s shifts in eight crystalline hydroxides and oxyhydroxides, r²SCAN's were 14% (0.16 eV) off on average, mostly too small, which passes our bar of 25%. LAK's and HSE06's were 12% off. In amorphous InGaZnO₄, ZnGa₂O₄ and ZnAl₂O₄, seven separations of O 1s from a metal's line, less the same in that metal's own oxide, were 92% (0.23 eV) off in r²SCAN, which misses that bar, though the sources themselves scatter by 0.1 to 0.3 eV. The shifts of metal–metal bonds in GaSe and InSe had the right sign and were 33% too small, but are too few for a test. No shift at a vacancy or a hydride was checked.", "series": "XPS shifts: oxygen vacancies in amorphous Ga₂O₃", "cell": {"name": "cell 7, site 179", "atoms_with_no_defect": "Ga72 O108", "side_Å": 12.8, "film's_density_g/cm³": 5.26}, "charge": "+2", "metals_about_the_vacant_site_in_the_perfect_film": "Ga3", "atoms_within_4_Å_of_the_defect_or_described_below,_by_their_numbers_in_this_cell,_xyz_in_Å": "the vacant site: 0.00 0.00 0.00; Ga 52: 1.32 -0.61 0.91; O 127: 1.06 -1.18 -0.88; O 78: 0.25 0.55 1.99; Ga 38: -0.72 -1.34 -1.46; O 169: -2.08 -0.65 -0.47; Ga 8: -0.03 2.45 1.39; O 141: 0.68 -1.96 1.99; O 103: -0.79 2.76 -0.39; Ga 30: -0.99 -1.33 2.60; O 176: 1.54 2.75 0.46; O 96: 3.13 -0.23 0.99; O 137: -0.72 -0.83 -3.22; Ga 48: 2.47 -1.22 -2.25; Ga 53: -3.24 0.48 -1.40; O 87: -2.56 -0.31 2.48; O 118: -1.48 -3.03 -1.35; O 130: 3.15 0.44 -1.76; O 125: -1.94 -2.71 1.76; Ga 23: 0.79 3.49 -1.20; O 154: -3.40 1.71 0.30; O 102: -2.33 1.60 -2.61; O 113: -1.68 2.72 2.15; Ga 32: -2.98 1.45 2.16; O 128: 1.31 2.63 -2.72", "about_this_form": ["The perfect film here is a lower form of the cell, to which the search for this defect led, though the drawn atoms are the first form's.", "The film doesn't go back once this defect is undone, so its changes include a lasting rearrangement."], "atoms": [{"line": "O 1s of atom 78", "is": "the most changed O within 4 Å", "neighbours_(and_how_many_O_each_metal_has)": "Ga at 1.92 Å (4 O), Ga at 2.00 Å (4 O), Ga at 2.01 Å (5 O), Ga at 2.34 Å (5 O)", "from_the_defect_Å": 2.07, "in_the_perfect_film": "Ga at 1.80 Å (4 O), Ga at 1.96 Å (5 O), Ga at 1.98 Å (5 O)", "moved_from_there_Å": 0.51, "initial-state_shift_in_r²SCAN_eV": 1.23, "of_which_the_change_from_the_perfect_film_eV": 1.34, "shift_with_the_hole_eV": {"r²SCAN": 0.93, "LAK": 0.95, "HSE06": 0.96}}, {"line": "Ga 2p of atom 52", "is": "the most changed metal within 4 Å", "neighbours": "O at 1.84, 1.85, 1.90 and 1.92 Å; nearest metal Ga at 2.95 Å", "from_the_defect_Å": 1.72, "in_the_perfect_film": "O at 1.84, 1.86, 1.88 and 1.88 Å; nearest metal Ga at 2.84 Å", "moved_from_there_Å": 0.54, "initial-state_shift_in_r²SCAN_eV": 1.24, "of_which_the_change_from_the_perfect_film_eV": 0.91, "shift_with_the_hole_eV": {"r²SCAN": 1.25, "LAK": 1.25, "HSE06": 1.33}}], "other_atoms_within_4_Å": {"columns": "the atom (and its neighbours), its distance from the defect in Å, its initial-state shift in r²SCAN, and the change in that from the perfect film, in eV", "rows": ["O 127 (Ga3) 1.82 1.47 1.33", "Ga 38 (4 O, was 5 O) 2.10 0.23 0.59", "O 169 (Ga3) 2.24 -0.19 0.48", "Ga 8 (5 O) 2.82 0.02 0.28", "O 141 (Ga3) 2.87 0.63 0.45", "O 103 (Ga3) 2.90 -0.31 0.41", "Ga 30 (5 O) 3.08 0.34 0.28", "O 176 (Ga3) 3.19 0.08 0.21", "O 96 (Ga3) 3.29 1.42 0.37", "O 137 (Ga3) 3.40 0.27 0.64", "Ga 48 (4 O) 3.55 1.17 0.58", "Ga 53 (5 O) 3.56 -0.01 0.39", "O 87 (Ga3) 3.58 0.43 0.39", "O 118 (Ga3) 3.63 0.28 0.62", "O 130 (Ga3) 3.63 0.91 0.11", "O 125 (Ga3) 3.76 0.20 0.25", "Ga 23 (5 O) 3.78 -0.14 0.18", "O 154 (Ga4, was Ga3) 3.82 0.42 0.92", "O 102 (Ga3) 3.85 0.09 0.57", "O 113 (Ga3) 3.85 -0.29 0.28", "Ga 32 (4 O) 3.96 0.14 0.50", "O 128 (Ga3) 4.00 0.09 -0.04"]}, "initial-state_shifts_in_r²SCAN_of_the_cell's_107_O": {"mean_change_from_the_perfect_film_of_the_16_within_4_Å_eV": 0.52, "greatest_eV": {"here": 1.53, "at_the_same_sites_in_the_perfect_film": 1.06}, "number_over_+0.8_eV": {"here": 6, "at_the_same_sites_in_the_perfect_film": 3}}, "rough_addition_to_the_shifts_beside_the_defect_if_it_were_alone,_with_no_background_or_free_carriers,_as_a_point_charge_in_the_film's_calculated_static_permittivity_eV": 0.47, "mean_seconds_for_one_hole_on_16_vCPUs,_with_the_last_two_starting_from_r²SCAN's_orbitals": {"the start in PBEsol": 268, "r²SCAN": 331, "LAK": 320, "HSE06": 2482}, "run_times": ["r²SCAN ground state, with core levels and field gradients, in VASP, 2 runs (179 to 180 atoms): 539 to 721 s each on 16 vCPUs (AMD EPYC, Intel Xeon).", "single points with a core hole in r²SCAN, then LAK, then HSE06, in VASP, 2 runs (179 atoms): 3,357 to 3,447 s each on 16 vCPUs (AMD EPYC).", "LAK ground state, with core levels and field gradients, in VASP (179 atoms): 641 s on 16 vCPUs (Intel Xeon).", "HSE06 ground state, with core levels and field gradients, in VASP (179 atoms): 3,490 s on 16 vCPUs (AMD EPYC)."]}